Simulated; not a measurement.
{"series": "Capture at the levels of Sc_Hf–Y_Zr in Hf₀.₅Zr₀.₅O₂ in hafnia's polar orthorhombic form, with Hf and Zr in alternate (001) planes", "what_changes": "the charge", "about": "These values are gathered from the members' own records, and the series may have further members that aren't given here. A pair of members is compared in the methods that have both. The methods disagree on it if two put it in opposite orders, each by more than any stated margin, and it's otherwise too close to tell if one is within that margin. Signs are counted likewise. A percentage is null where the mean size is within the margin. Agreement between methods doesn't show that they're right.", "quantities": [{"quantity": "the level above the valence band, in eV", "methods_and_checks": ["DFT, in supercells of 120 to 224 sites, with the screened hybrid HSE06, r²SCAN with 1/ε∞ of exact exchange (DD-r²SCAN), the middle-range hybrid HISS and plain r²SCAN. Each has its own band edges and its own curves, along the line between the two charges' minima. A small v is a vacancy. HSE06's levels passed their lab check, missing 55 measured ones, mostly in Si, Ge and GaN, by 0.13 eV on average (10% of the gap), while HISS's and r²SCAN's failed it. HSE06's differences within a host missed by 0.14 eV, nearly their own mean size, its only three in oxides were about 0.4 eV too shallow, and no gate oxide or silicon nitride was checked."], "members": [{"member": "(+2/+1)", "note": "Its own record has further notes. It's outside the gap in r²SCAN.", "HSE06": 0.43, "DD-r²SCAN": 0.82, "HISS": 0.93, "r²SCAN": -0.16}, {"member": "(0/-1)", "note": "-1 is never the stable charge. Its own record has further notes. Its 0 is a form that was reached from a neighbouring charge, 0.26 eV (5% of the gap) under the search's, and other members may have such a form uncounted.", "HSE06": 1.46, "DD-r²SCAN": 1.57, "HISS": 1.94, "r²SCAN": 0.38}, {"member": "(-1/-2)", "note": "-1 is never the stable charge. Its own record has further notes.", "HSE06": 0.99, "DD-r²SCAN": 1.4, "HISS": 1.54, "r²SCAN": 0.34}], "agreement": {"margin": 0.03, "all methods": {"on_each_pair's_order": {"agree": 3, "disagree": 0}}, "DD-r²SCAN against HSE06": {"on_each_member's_sign": {"agree": 3, "disagree": 0}, "on_each_pair's_order": {"agree": 3, "disagree": 0}, "mean_difference": 0.303, "mean_absolute_difference_as_percent_of_the_mean_size": 31.6, "mean_absolute_difference_in_changes_between_members_as_percent_of_their_mean_size": 29.1}, "HISS against HSE06": {"on_each_member's_sign": {"agree": 3, "disagree": 0}, "on_each_pair's_order": {"agree": 3, "disagree": 0}, "mean_difference": 0.51, "mean_absolute_difference_as_percent_of_the_mean_size": 53.1, "mean_absolute_difference_in_changes_between_members_as_percent_of_their_mean_size": 6.8}, "r²SCAN against HSE06": {"on_each_pair's_order": {"agree": 3, "disagree": 0}, "mean_difference": -0.773, "mean_absolute_difference_as_percent_of_the_mean_size": 80.6, "mean_absolute_difference_in_changes_between_members_as_percent_of_their_mean_size": 47.6}}}, {"quantity": "the mean of the two charges' relaxation energies, in eV", "methods_and_checks": ["DFT, in supercells of 120 to 224 sites, with the screened hybrid HSE06, r²SCAN with 1/ε∞ of exact exchange (DD-r²SCAN), the middle-range hybrid HISS and plain r²SCAN. Each has its own band edges and its own curves, along the line between the two charges' minima. A small v is a vacancy. These missed their lab check: 20 in HSE06, mostly in GaN, were too large by 0.17 eV on average (53% of their mean), as an offset and not a factor, though changes within a host were good to 28%."], "members": [{"member": "(+2/+1)", "note": "Its own record has further notes. HSE06's, DD-r²SCAN's and r²SCAN's rest on an extended curve.", "HSE06": 1.18, "DD-r²SCAN": 1.27, "HISS": 1.39}, {"member": "(0/-1)", "note": "-1 is never the stable charge. Its own record has further notes. Its 0 is a form that was reached from a neighbouring charge, 0.26 eV (5% of the gap) under the search's, and other members may have such a form uncounted. HSE06's, DD-r²SCAN's, HISS's and r²SCAN's rest on an extended curve.", "HSE06": 3.49, "DD-r²SCAN": 3.6, "HISS": 4.24}, {"member": "(-1/-2)", "note": "-1 is never the stable charge. Its own record has further notes. HSE06's, DD-r²SCAN's and r²SCAN's rest on an extended curve.", "HSE06": 1.21, "DD-r²SCAN": 1.29, "HISS": 1.4, "r²SCAN": 0.9}]}, {"quantity": "the classical barrier to capturing an electron, in eV, where the level is in the gap and the curves give one under 2.5", "methods_and_checks": ["DFT, in supercells of 120 to 224 sites, with the screened hybrid HSE06, r²SCAN with 1/ε∞ of exact exchange (DD-r²SCAN), the middle-range hybrid HISS and plain r²SCAN. Each has its own band edges and its own curves, along the line between the two charges' minima. A small v is a vacancy. These missed their lab check: half of 16 in HSE06 were 0.12 to 2.3 eV where the measured activation energy is under 0.09, so a high one doesn't show that the real capture is slow."], "members": [{"member": "(+2/+1)", "note": "Its own record has further notes. HSE06's is over 2.5."}, {"member": "(0/-1)", "note": "-1 is never the stable charge. Its own record has further notes. Its 0 is a form that was reached from a neighbouring charge, 0.26 eV (5% of the gap) under the search's, and other members may have such a form uncounted. HSE06's and HISS's rest on an extended curve.", "HSE06": 0.0, "HISS": 0.01}, {"member": "(-1/-2)", "note": "-1 is never the stable charge. Its own record has further notes."}]}, {"quantity": "the classical barrier to capturing a hole, in eV, where the level is in the gap and the curves give one under 2.5", "methods_and_checks": ["DFT, in supercells of 120 to 224 sites, with the screened hybrid HSE06, r²SCAN with 1/ε∞ of exact exchange (DD-r²SCAN), the middle-range hybrid HISS and plain r²SCAN. Each has its own band edges and its own curves, along the line between the two charges' minima. A small v is a vacancy. These missed their lab check: half of 16 in HSE06 were 0.12 to 2.3 eV where the measured activation energy is under 0.09, so a high one doesn't show that the real capture is slow."], "members": [{"member": "(+2/+1)", "note": "Its own record has further notes. DD-r²SCAN's rests on an extended curve.", "DD-r²SCAN": 0.03, "HISS": 0.04}, {"member": "(0/-1)", "note": "-1 is never the stable charge. Its own record has further notes. Its 0 is a form that was reached from a neighbouring charge, 0.26 eV (5% of the gap) under the search's, and other members may have such a form uncounted."}, {"member": "(-1/-2)", "note": "-1 is never the stable charge. Its own record has further notes. HSE06's, DD-r²SCAN's, HISS's and r²SCAN's rest on an extended curve.", "HSE06": 0.0, "DD-r²SCAN": 0.01, "HISS": 0.01, "r²SCAN": 0.06}]}]}